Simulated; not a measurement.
{"formula": "Tl3Nd2ErSe6", "space_group": "C2/m", "property": "band gap", "method": {"name": "HSE06, without phonons or spin–orbit coupling, but for the values that name the coupling", "program": "our DFT code", "known_error": "In our tests on six semiconductors with 4f electrons in the core, HSE06's gap was narrower than the measured one, mostly an edge of absorption, by 0.35 eV on average and by up to 0.6."}, "notes": ["HSE06's band edges were sought on its k-mesh, at points where the ground state's bands lie at or near their edges, and where its own levels pointed to a narrower gap. So a place that symmetry doesn't fix is usually taken from those bands, and is only rough.", "Real 4f levels can lie within the gap, and absorb light below it.", "Coordinates of k are in the reciprocal axes of the conventional cell.", "The remaining notes are on the crystal's structure and ground state.", "Nd and Er are calculated as trivalent, with their 4f electrons held in the core, so those moments and levels are left out. Their PAW files are pslibrary's, regenerated with an added f projector that was set by agreement with VASP.", "The ground state's values with spin–orbit coupling are our DFT code's without it, plus the changes that VASP finds in r²SCAN, since our DFT code can't add it with our PAW files that hold 4f electrons in the core."], "values": {"band_gap_eV": 1.65, "gap_type": "indirect", "valence_top_at": "zone-boundary point k = (0, 0, 0.5)", "conduction_bottom_at": "near k = (0.66, 0, −0.57)", "least_direct_gap_eV": 2.19, "least_direct_gap_at": "zone-boundary point k = (0, 0, 0.5)", "band_gap_with_spin_orbit_eV": 1.59, "least_direct_gap_with_spin_orbit_eV": 2.04}, "structure": {"cell": {"a": 7.306, "b": 12.646, "c": 8.051, "beta": 107.59}, "sites": [["Tl", "2a", 0, 0, 0], ["Tl", "4g", 0, 0.3309, 0], ["Nd", "4h", 0, 0.1664, 0.5], ["Er", "2d", 0, 0.5, 0.5], ["Se", "4i", 0.2484, 0, 0.7123], ["Se", "8j", 0.2307, 0.3389, 0.7091]], "relaxed_in": "r²SCAN+rVV10", "starting_structure": "a calculated one from the Alexandria database"}, "ground_state": {"method": "r²SCAN+rVV10", "program": "our DFT code", "energy_above_hull_meV_per_atom": 4, "band_gap_eV": 1.36, "band_gap_with_spin_orbit_eV": 1.3, "magnetic_order_without_4f_moments": "none"}, "notes_on_the_results": {"notes": ["The gap with spin–orbit coupling is HSE06's, less the 0.06 eV that the coupling takes from the gap in VASP's r²SCAN on this structure. That is only an estimate. The least direct gap with it is estimated in the same way. The coupling can't be added in our DFT code, since our PAW files with 4f electrons in the core are only scalar-relativistic."]}, "run_times": {"this_property": ["Our DFT code, HSE06 single point with band energies (12 atoms, 45 k-points, bands at 8 k-points): 10 min on 16 vCPUs (Intel Xeon)."]}}